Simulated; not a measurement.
{"formula": "SrMgNi2In4", "space_group": "Amm2", "property": "Bader charges", "method": {"name": "r²SCAN, with Bader's analysis of the density", "program": "our DFT code", "known_error": "In our tests on over 100 crystals, our DFT code's and VASP's mean charges of an element differed by 0.01 e in the median, and by about 0.3 e at most, in perchlorates, where our DFT code's match a calculation with all the electrons."}, "notes": ["Sites are numbered by element in the order of the structure's list, and are given only where an element's atoms differ by 0.05 e or more.", "A Bader charge is not an oxidation state: in a salt it's usually smaller, and in an alloy it also counts how the atoms share the space.", "Our own script averages the atoms' charges, and gives any maximum of the density on a bond between two like atoms of a non-metal or metalloid to those atoms.", "Electrons between the atoms, as in an electride, count as an atom's unless the density has a maximum there."], "values": {"mean_charges_e": {"Sr": 1.28, "Mg": 1.49, "Ni": -0.87, "In": -0.26}, "charges_of_unlike_sites_e": {"Ni1": -0.72, "Ni2": -1.03, "In1": -0.31, "In2": -0.2}, "mean_basin_volumes_Å3": {"Sr": 18.3, "Mg": 8.4, "Ni": 19.6, "In": 25.7}}, "structure": {"cell": {"a": 7.612, "b": 4.341, "c": 10.202}, "sites": [["Sr", "2a", 0, 0, 0], ["Mg", "2b", 0.5, 0, 0.1183], ["Ni", "2a", 0, 0, 0.2808], ["Ni", "2b", 0.5, 0, 0.8483], ["In", "4c", 0.2094, 0, 0.708], ["In", "4c", 0.3101, 0, 0.4079]], "relaxed_in": "r²SCAN", "starting_structure": "a calculated one from the Open Quantum Materials Database"}, "ground_state": {"method": "r²SCAN", "program": "our DFT code", "energy_above_hull_meV_per_atom": 93, "magnetic_order": "none"}, "run_times": {"this_property": ["Our DFT code, r²SCAN single point with Bader charges (8 atoms, 540 k-points): 53 s on 4 vCPUs (AMD EPYC)."]}}